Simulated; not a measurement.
{"film": "amorphous Ga–Zn oxide (Ga:Zn = 1:2)", "defect": "an oxygen vacancy", "series": "Oxygen vacancies in amorphous Ga–Zn oxide (Ga:Zn = 1:2), from site to site", "method": "Plane-wave PAW DFT in our DFT code, at the one k-point (¼, ¼, ¼) and at the film's own fixed lattice. r²SCAN found the structures, with the middle of a smooth cutoff at 330 eV in the searches and then at 540 eV. HSE06, DD-PBE0 and HISS are single points at those structures, at 510 eV. DD-PBE0 has 1/ε∞ = 0.302 of exact exchange, by the film's calculated ε∞, and HISS is a double range-separated hybrid. An even number of electrons was relaxed without spin, and then tested for a lower magnetic state in r²SCAN, but in the hybrids only at saddles with a narrow gap. \"HSE06, relaxed\" is no single point, but has each structure converged again in HSE06. At each charge DFT relaxed starting structures about the site, and for a full shell that stayed there a learned potential proposed more. The lowest form at the site was taken, which needn't be the lowest in the cell. Where hops were searched, it then settled, step by step, into any lower minimum that it reaches with its electrons kept, either over less than 0.2 eV or, if that minimum is no hop away, by a way no higher than its lowest hop. Values are for the settled form unless they say otherwise. A vacancy lies at that O site of the perfect film which is left over when all O are matched to those by the least movement, so it can move while trapped electrons stay on some of the same metals. An ionised one often settles at another site, and its main level then includes that move. Annealing, which wasn't done, would let an ionised one find lower sites and the glass close up further about it, and so raise its levels. A formation energy has the Fermi level at the conduction edge, counts O from ½O₂ and H from ½H₂ at rest, and has Kumagai and Oba's correction for a charge's images. A level (q/q′) is the Fermi level at which those charges tie. Levels are counted from the same method's conduction edge in the perfect cell, with its atoms at rest, so a negative one is in the gap and a positive one in the band. That edge is at Γ, from a 2×2×2 mesh. Electrons that spread over more than a quarter of the atoms are the band's, and give no value. Atoms' shares and charges, lengths and harmonic wavenumbers are r²SCAN's. A free energy adds the ideal gas and three modes for each atom that comes or goes, and no other change in the film's vibrations or edges. To see whether the glass itself had relaxed, each full shell's form was undone, with any missing O put back in the best of up to 25 holes. A form one hop away wasn't, and may include such a gain. It's the end of one of the lowest few hops, and others may end lower. In, Ga and Zn count as bonded to O within 2.65, 2.35 and 2.5 Å, and to H within 2.45, 2.2 and 2.25. A bond to O is broken or made if it passes that by 0.15 Å on both sides. Coordinates are in Å from the O, the vacant site, the H or the middle of two H.", "film's_making": "The film is modelled by 7 cubic, periodic and stoichiometric cells of 156 atoms, with no surface and no hydrogen of their own. A learned potential cooled each from a melt, at 30 K/ps from 1,900 to 700 K, at no pressure. Most compositions were cooled more slowly, but those like this one then tend to crystallise. 1 more of this film's cells was dropped for beginning to crystallise. r²SCAN relaxed the cells to zero pressure, though a cube keeps a shear stress of about 1 GPa, and aged them: it put a vacancy (neutral, and +2) or a proton at each O, or a hydride beside each metal atom, relaxed, undid that and relaxed again, and kept any form that was over 0.04 eV lower with no O–O or metal–metal bond. A wider search can still find lower ones. A sputtered or ALD film isn't made so, and its structure may differ.", "known_errors": "At 34 sites r²SCAN's search was repeated with twice the effort and another seed. Of their 60 forms, 49 kept their energy within 0.05 eV. Seven came out lower, by up to 0.4 eV (about 30% of r²SCAN's gap), and four higher, by up to 0.75. Forms in five compositions were relaxed again in cells eight times as large, in r²SCAN at the lower cutoff and with no new search. Some bare vacancies then gave their electrons to the band, and fell by 0.4 to 1.5 eV (30% of r²SCAN's gap or more), so the small cell can hold forms that a film wouldn't. They were all three neutral ones whose filled level lay within 0.3 eV of the conduction edge, three of 13 from there to 0.7, and seven of nine at +1 within 0.6, but none of 13 deeper forms. With electrons kept at the defect, 39 levels moved by 0.05 eV (root mean square; 4% of that gap), and 81 formation energies by 0.06, but 20 others, in which more than five atoms move over 0.5 Å, by 0.18 (15%). At the same structures, 16 r²SCAN levels differed in VASP by 0.04 eV, and 40 formation energies by 0.07 (root mean squares; 3 and 5% of the gap). From each method's conduction edge, 29 levels lay on average 0.57 eV higher in r²SCAN than in the RPA with G₀W₀'s edge, and 0.40 higher in HSE06 (19 and 14% of G₀W₀'s gap). DD-PBE0's and HISS's differed from the RPA's by 2 and 5% of it (root mean squares), though their gaps are 17% wider. Where the ionised vacancy barely stays at its site, how far it settles depends on the search. ", "lab_check": "We found no measured thermodynamic level or formation energy of this defect in an amorphous film, so those and their trends with composition are unchecked. In crystalline ZnO, each method makes the vacancy deep, with no stable +1 charge, as is observed. Its filled level's depth there was 32% (1.0 eV) less than its absorption peak's energy in HSE06, which misses our bar of 0.8 eV, and 9 to 11% less in DD-PBE0 and HISS. With no bar set, 53 neutral vacancies' filled levels in amorphous InGaZnO₄ were compared with the mean optical depths of states in two sorts of transistor, which were put down to vacancies only by comparison with DFT. On average HSE06's were 17 and 31% too shallow, DD-PBE0's 36 and 13% too deep, and HISS's within 15%. HSE06's gap of amorphous InGaZnO₄ is 21% under measured ones, and DD-PBE0's and HISS's are 8 to 9% over.", "cell": {"atoms": "Ga24 Zn48 O84", "side_Å": 12.62, "film's_density_g/cm³": 5.14}, "site": "cell 7, site 107 (GaZn3), an O that was chosen at random, apart from its cell's others, but its defect then led to a lower form of the cell, in which it needn't be a typical one", "that_O_in_the_perfect_film": {"its_metals_(and_how_many_O_each_has)": "Ga at 1.81 Å (4 O), Zn at 2.03 Å (4 O), Zn at 2.04 Å (4 O), Zn at 2.10 Å (4 O)", "Bader_charge_e": -1.33, "electron's_potential_energy_over_the_mean_at_O_eV": 0.41, "atoms_within_3.5_Å_xyz": "O 0.00 0.00 0.00; Ga -1.43 -0.39 1.04; Zn 1.74 0.28 1.01; Zn 1.15 -0.66 -1.54; Zn 0.45 1.87 -0.86; O 2.61 -0.78 -0.29; O -1.45 1.18 2.11; O 0.66 1.00 -2.58; O 1.80 2.18 0.46; O -2.87 -0.40 -0.13; O 1.46 -0.02 2.85; O -1.60 -1.95 1.99; O 0.22 -1.88 -2.71; O -1.17 2.95 -0.95; Zn 0.22 1.51 3.09"}, "cell's_gap_eV": {"r²SCAN": 1.56, "HSE06": 2.77, "DD-PBE0": 3.98, "HISS": 3.66, "HSE06, relaxed": 2.79}, "calculated_static_permittivity_in_the_correction": 10.6, "charges": [{"charge": "+2", "starting_structures": "27", "has_settled_at_another_O_site": {"its_metals_(and_how_many_O_each_has)": "Ga at 1.80 Å (4 O), Zn at 1.96 Å (4 O), Zn at 2.06 Å (4 O)", "Bader_charge_e": -1.3, "electron's_potential_energy_over_the_mean_at_O_eV": 0.59}, "from_the_chosen_site_Å": 5.59, "film's_change": {"furthest_move": "O by 2.71 Å", "move_over_0.5_Å": "7 O, 1 Ga and 3 Zn", "bonds_broken": "3 Ga–O and 5 Zn–O", "bonds_made": "3 Ga–O and 11 Zn–O"}, "atoms_within_3.5_Å_xyz": "Zn 1.08 -1.05 -1.20; O 1.25 -1.48 0.64; Ga 1.62 0.14 1.43; O 1.70 1.71 0.36; Zn -0.91 1.26 -2.03; O 0.70 0.33 -2.48; O -2.62 0.92 -1.35; Ga 0.50 3.16 0.24; O 0.99 0.15 3.09; O -0.43 3.10 -1.34; O -1.95 -0.88 2.71", "formation_energy_eV": {"r²SCAN": 3.33, "HSE06": 3.73, "DD-PBE0": 4.76, "HISS": 4.65, "HSE06, relaxed": 3.75}, "of_which_the_images'_correction_in_r²SCAN_eV": 0.48, "a_lower_form_one_hop_away": {"hop": "the vacancy moves", "barrier_in_r²SCAN_eV": 1.13, "formation_energy_eV": {"r²SCAN": 3.07, "HSE06": 3.42, "DD-PBE0": 4.4, "HISS": 4.16, "HSE06, relaxed": 3.45}}, "formation_energy_at_the_chosen_site,_before_it_settles_eV": {"r²SCAN": 4.2, "HSE06": 4.65, "DD-PBE0": 5.76, "HISS": 5.82, "HSE06, relaxed": 4.67}}, {"charge": "+1", "starting_structures": "5, of which 1 gave electrons to the conduction band", "trapped_electrons": {"of_the_highest_filled_level": "Ga with 3 O has 30% (and gains 0.52 e), Zn with 3 O has 13% (and gains 0.16 e)", "closest_of_those_metals": "Ga–Zn at 2.94 Å, against 3.24 in the perfect film"}, "film's_change": {"furthest_move": "Zn by 0.64 Å", "move_over_0.5_Å": "1 Zn", "bonds_made": "2 Zn–O"}, "trapped_electrons'_Kohn–Sham_level_eV": {"r²SCAN": -1.08, "HSE06": -1.81, "DD-PBE0": -2.91, "HISS": -2.42, "HSE06, relaxed": -1.73}, "formation_energy_eV": {"r²SCAN": 4.18, "HSE06": 4.38, "DD-PBE0": 5.0, "HISS": 5.18, "HSE06, relaxed": 4.38}, "of_which_the_images'_correction_in_r²SCAN_eV": 0.15}, {"charge": "0", "starting_structures": "35, of which 5 gave electrons to the conduction band", "trapped_electrons": {"of_the_highest_filled_level": "Zn with 2 O has 20% (and gains 0.58 e), Ga with 3 O has 18% (and gains 0.61 e)", "closest_of_those_metals": "Zn–Ga at 2.37 Å, against 3.24 in the perfect film"}, "film's_change": {"furthest_move": "Zn by 1.16 Å", "move_over_0.5_Å": "3 Zn", "bonds_broken": "2 Zn–O", "bonds_made": "3 Zn–O"}, "atoms_within_3.5_Å_xyz": "Zn 1.06 -0.58 0.69; Ga -1.28 -0.48 1.02; Zn 0.68 2.13 -1.01; O 2.52 -0.77 -0.44; O -1.29 1.19 2.03; Zn 1.64 -0.51 -2.11; O -2.75 -0.31 -0.15; Zn 0.67 1.61 2.25; O 1.64 2.30 0.58; O 0.68 1.09 -2.58; O 1.69 -0.12 2.52; O 0.25 -1.80 -2.74; O -1.14 2.94 -0.95; O -1.79 -2.02 1.96; Zn -1.86 2.80 0.96", "trapped_electrons'_Kohn–Sham_level_eV": {"r²SCAN": -1.09, "HSE06": -1.85, "DD-PBE0": -2.93, "HISS": -2.42, "HSE06, relaxed": -1.82}, "formation_energy_eV": {"r²SCAN": 3.54, "HSE06": 3.41, "DD-PBE0": 3.55, "HISS": 3.9, "HSE06, relaxed": 3.41}, "a_lower_form_one_hop_away": {"hop": "the vacancy moves", "barrier_in_r²SCAN_eV": 2.16, "formation_energy_eV": {"r²SCAN": 2.98, "HSE06": 2.85, "DD-PBE0": 2.97, "HISS": 3.32, "HSE06, relaxed": 2.84}}}], "level_(+2/0)_from_the_conduction_edge_eV": {"r²SCAN": 0.11, "HSE06": -0.16, "DD-PBE0": -0.61, "HISS": -0.38, "HSE06, relaxed": -0.17}, "that_level_with_the_lower_forms_one_hop_away_eV": {"r²SCAN": -0.04, "HSE06": -0.29, "DD-PBE0": -0.71, "HISS": -0.42, "HSE06, relaxed": -0.31}, "stable_charge_at_the_conduction_edge,_before_any_hop": {"r²SCAN": "+2", "HSE06": "0", "DD-PBE0": "0", "HISS": "0", "HSE06, relaxed": "0"}, "those_methods_agree_on_it": false, "levels_with_every_charge_at_the_chosen_site_eV": {"(+2/0)": {"r²SCAN": -0.33, "HSE06": -0.62, "DD-PBE0": -1.11, "HISS": -0.96, "HSE06, relaxed": -0.63}, "(+2/+1)": {"r²SCAN": -0.02, "HSE06": -0.27, "DD-PBE0": -0.76, "HISS": -0.64, "HSE06, relaxed": -0.29}, "(+1/0)": {"r²SCAN": -0.64, "HSE06": -0.96, "DD-PBE0": -1.45, "HISS": -1.28, "HSE06, relaxed": -0.97}}, "correlation_energy_U_there,_the_second_electron's_level_less_the_first's_eV": {"r²SCAN": -0.62, "HSE06": -0.69, "DD-PBE0": -0.69, "HISS": -0.65, "HSE06, relaxed": -0.69}, "notes": ["Adding this defect and undoing it lowered the cell by 0.60 eV in r²SCAN, so the search began again from the lower cell, in which the chosen O may have moved, and all values are counted from that.", "At charge +2, the film doesn't go back once the defect is undone, but in r²SCAN stays 0.38 eV over where it began.", "In r²SCAN, the other charge is the stable one after that hop."], "note_on_the_runs": "A run of rough relaxations has up to four, with the time of all and the steps of the longest.", "run_times": ["rough r²SCAN relaxations of a search, in our DFT code, 76 runs (155 to 156 atoms): 51 to 2,539 s each on 4 vCPUs (AMD EPYC, Intel Xeon).", "relaxations with a learned potential, and not DFT, 4 runs (155 atoms): 4 to 6 s each on one shared H100.", "r²SCAN relaxation and single point, in our DFT code, 3 runs (155 to 156 atoms): 184 to 535 s each on 8 vCPUs (AMD EPYC, Intel Xeon).", "rough r²SCAN relaxations of a search, in our DFT code, 19 runs (155 to 156 atoms): 10 to 43 s each on one H100.", "single points in HSE06, DD-PBE0, HISS, with the search for lower states, in our DFT code (155 atoms): 963 s on 16 vCPUs (AMD EPYC).", "HSE06 relaxation and single point, in our DFT code (155 atoms): 272 s on 16 vCPUs (AMD EPYC).", "r²SCAN relaxation and single point, in our DFT code, 4 runs (155 to 156 atoms): 12 to 26 s each on one H100.", "single points in HSE06, DD-PBE0, HISS, with the search for lower states, in our DFT code, 4 runs (155 to 156 atoms): 38 to 145 s each on one H100.", "HSE06 relaxation and single point, in our DFT code, 4 runs (155 to 156 atoms): 20 to 66 s each on one H100.", "the molecule O₂ in each method, in our DFT code (2 atoms): 43 s on one H200.", "r²SCAN force constants by finite differences, in our DFT code (156 atoms): 379 s on 8 vCPUs (AMD EPYC 9755).", "rough r²SCAN relaxations of a search, in our DFT code (156 atoms): 7 s on one H200.", "single points in r²SCAN, HSE06, DD-PBE0, HISS, with the search for lower states, in our DFT code (156 atoms): 112 s on one H100.", "single points in HSE06, with the search for lower states, in our DFT code (156 atoms): 38 s on one H100.", "r²SCAN relaxation and single point, in our DFT code (156 atoms): 10 s on one H200."]}